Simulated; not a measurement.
{"material": "amorphous Ge₀.₇Er₀.₃O₁.₈₅ on GaN", "family": "amorphous insulators on GaN and silicon carbide", "design": {"channel": "GaN", "host": "Ge", "guest": "Er", "share": 0.3, "nitrogen": 0}, "what": "one cell of amorphous Ge₀.₇Er₀.₃O₁.₈₅", "formula": "Er12Ge28O74", "method": "Quenched from the melt with the learned potential PET-MAD, which also gave the vibrations, and relaxed with its cell in r²SCAN (our DFT code). The gap with vibrations is from one snapshot, so its difference from the gap at rest is noisy. A gap is at Γ. It passes over one filled level for every 20 anions, and up to as many empty ones that are spread over fewer than ten atoms. The optical permittivity is from r²SCAN in VASP.", "check_against_measurements": {"summary": "Barriers for holes were compared with 18 photoemission values from three groups, mostly of simple oxides on GaN. A change of insulator within one group's values was 0.63 eV off, against 1.03 eV for predicting no change, but among the metal oxides alone it was hardly better than predicting no change. Barriers for electrons failed the same check (1.6 eV off, no better than no change), and oxynitrides, the interface's own dipole and the other properties are unchecked.", "properties": {"barrier for holes": {"bar": "missed, with an error in a change of 0.63 eV, where 0.5 was allowed and predicting no change gives 1.03", "least_change_taken_as_resolved": "0.65 eV"}}, "failed": {"barrier for electrons": "an error in a change of 1.63 eV, against a bar of 0.50 and 1.60 for predicting no change"}}, "known_limit": "Against 12 measured cases on GaN and SiC, ten of this method's conduction edges were within about 0.8 eV, as often high as low. MgO's was about 3 eV too low, and that of an oxide of Al and Ti 1.5 eV too high. So a change in the barrier for electrons between insulators was no better than predicting none. Where our DFT code holds a lanthanide's 4f shell in the core, it uses pslibrary's PAW files with an added f projector. That projector was set by agreement with VASP, so a repeat in VASP isn't wholly independent.", "caveats": ["The learned potential treated Er as Y. DFT has Er with its 4f shell in the core, so the edges leave out any 4f levels.", "By our own rule, a cell is partly crystallised if its cations' strongest Bragg peak is over half a perfect crystal's. Glassy ones have 0.15 to 0.4 of it, and some lie between.", "The hybrid's gaps of these glasses can miss those of real films by about 2 eV either way. Silica's is 9.9 eV against a measured 8.9 (Afanas'ev and Stesmans, 2000), and MgO's barriers on GaN are 2.3 eV for holes and 0.1 for electrons, against a measured 1.2 and 2.8 (Supardan and colleagues, 2019)."], "quench_ps": 14.1, "partly_crystallised": false, "density_g_cm3": 5.339, "optical_permittivity_zz": 3.058, "gap_ev": {"r2scan": 3.577, "hse06": 4.739, "dielectric_dependent_pbe0": 6.277, "dielectric_dependent_pbe0_with_vibrations": 5.9}, "cations": {"Er": {"anions_around": 7.0, "median_bond_angstrom": 2.291}, "Ge": {"anions_around": 4.321, "median_bond_angstrom": 1.764}}, "largest_force_left_ev_angstrom": 0.039, "structure_from_learned_potential": {"lattice_angstrom": [[11.937, 0.0, 0.0], [0.0, 11.937, 0.0], [0.0, 0.0, 11.937]], "sites_fractional": [["O", 0.8691, 0.8737, 0.235], ["O", 0.4445, 0.0699, 0.6262], ["O", 0.3317, 0.0457, 0.2295], ["O", 0.4501, 0.3017, 0.8954], ["Ge", 0.99, 0.1542, 0.4623], ["Ge", 0.7931, 0.4521, 0.6304], ["Er", 0.2352, 0.0975, 0.613], ["Ge", 0.5384, 0.5249, 0.6508], ["O", 0.9203, 0.2497, 0.3783], ["O", 0.8818, 0.5671, 0.6446], ["O", 0.6423, 0.9045, 0.1608], ["Ge", 0.2256, 0.136, 0.3376], ["O", 0.592, 0.2045, 0.4868], ["O", 0.3316, 0.2337, 0.3393], ["O", 0.2579, 0.7687, 0.1095], ["Ge", 0.8241, 0.1013, 0.0096], ["Er", 0.6775, 0.3437, 0.8585], ["O", 0.605, 0.3296, 0.0371], ["O", 0.4616, 0.8541, 0.577], ["Er", 0.8495, 0.7879, 0.028], ["O", 0.5218, 0.666, 0.6429], ["Ge", 0.5029, 0.2018, 0.6005], ["O", 0.1398, 0.1774, 0.4641], ["Ge", 0.9088, 0.3909, 0.4178], ["O", 0.401, 0.9289, 0.0115], ["O", 0.4639, 0.4777, 0.1507], ["Ge", 0.6088, 0.2035, 0.1114], ["O", 0.9249, 0.4383, 0.2794], ["O", 0.7794, 0.4915, 0.9205], ["O", 0.2864, 0.0298, 0.4335], ["O", 0.5235, 0.0046, 0.3764], ["O", 0.2548, 0.7917, 0.5375], ["O", 0.8639, 0.6422, 0.3339], ["Ge", 0.3875, 0.9707, 0.3407], ["O", 0.0832, 0.5126, 0.7449], ["O", 0.8006, 0.1871, 0.8896], ["O", 0.9422, 0.8155, 0.4788], ["O", 0.2129, 0.8273, 0.8887], ["O", 0.1246, 0.1403, 0.2326], ["Ge", 0.3692, 0.7421, 0.2019], ["Ge", 0.1995, 0.8276, 0.6725], ["Ge", 0.0527, 0.9104, 0.4548], ["O", 0.3675, 0.6237, 0.4794], ["Ge", 0.3448, 0.3456, 0.242], ["O", 0.5696, 0.2194, 0.2547], ["O", 0.779, 0.9645, 0.98], ["O", 0.1322, 0.1653, 0.7539], ["O", 0.9332, 0.7062, 0.8862], ["Ge", 0.3909, 0.7238, 0.5899], ["O", 0.75, 0.1651, 0.1196], ["Ge", 0.6752, 0.5809, 0.9757], ["Ge", 0.264, 0.8802, 0.0109], ["Ge", 0.6039, 0.1273, 0.3618], ["O", 0.0275, 0.8477, 0.0224], ["O", 0.3831, 0.4275, 0.356], ["O", 0.1149, 0.9479, 0.5834], ["O", 0.402, 0.2878, 0.1153], ["Ge", 0.0249, 0.5356, 0.6127], ["Er", 0.0714, 0.2786, 0.1077], ["O", 0.3071, 0.7091, 0.7163], ["Ge", 0.4556, 0.4088, 0.0126], ["Ge", 0.4473, 0.9372, 0.6959], ["O", 0.5339, 0.4583, 0.5212], ["Er", 0.192, 0.6851, 0.3906], ["O", 0.5607, 0.5986, 0.332], ["O", 0.7203, 0.8304, 0.3844], ["O", 0.8237, 0.3437, 0.7234], ["Ge", 0.4018, 0.3327, 0.7595], ["O", 0.5561, 0.2778, 0.7136], ["O", 0.0453, 0.4511, 0.0693], ["O", 0.328, 0.4886, 0.9772], ["Ge", 0.462, 0.5294, 0.4145], ["Er", 0.9663, 0.5227, 0.9213], ["O", 0.6812, 0.569, 0.1248], ["O", 0.0988, 0.6188, 0.5249], ["Er", 0.5849, 0.9113, 0.9855], ["O", 0.3113, 0.6212, 0.2563], ["O", 0.3761, 0.8267, 0.3226], ["O", 0.9865, 0.0264, 0.3885], ["O", 0.7333, 0.0627, 0.3368], ["Ge", 0.7237, 0.9289, 0.2734], ["Er", 0.0491, 0.9722, 0.1667], ["Ge", 0.8573, 0.7818, 0.3653], ["Er", 0.9353, 0.2074, 0.7597], ["Er", 0.3503, 0.1125, 0.0574], ["Ge", 0.9462, 0.5764, 0.2269], ["O", 0.2541, 0.3609, 0.7904], ["O", 0.0259, 0.3177, 0.8853], ["O", 0.9012, 0.6233, 0.0974], ["O", 0.5564, 0.5024, 0.9271], ["Er", 0.1963, 0.551, 0.11], ["O", 0.6676, 0.4865, 0.7062], ["O", 0.4213, 0.4772, 0.7292], ["Ge", 0.553, 0.5875, 0.1868], ["O", 0.5322, 0.9309, 0.8081], ["O", 0.0052, 0.4085, 0.5296], ["O", 0.5379, 0.0974, 0.04], ["O", 0.4957, 0.7159, 0.1336], ["O", 0.2084, 0.2228, 0.9871], ["Er", 0.2537, 0.556, 0.8157], ["O", 0.2115, 0.382, 0.1952], ["O", 0.2938, 0.944, 0.7123], ["O", 0.1953, 0.9987, 0.0591], ["O", 0.7795, 0.4164, 0.4877], ["Ge", 0.1612, 0.2667, 0.8569], ["O", 0.9614, 0.1107, 0.0646], ["O", 0.6819, 0.7263, 0.9566], ["Ge", 0.072, 0.7647, 0.8966], ["O", 0.3649, 0.2618, 0.6278], ["O", 0.0845, 0.6161, 0.2508], ["O", 0.0795, 0.7813, 0.7411], ["O", 0.121, 0.8583, 0.3354], ["O", 0.9402, 0.1439, 0.5954], ["O", 0.1333, 0.6274, 0.9402]]}, "structure_after_r2scan": {"lattice_angstrom": [[11.998, 0.237, -0.1], [0.237, 11.999, 0.067], [-0.1, 0.067, 11.293]], "sites_fractional": [["O", 0.8884, 0.8569, 0.2356], ["O", 0.4529, 0.0732, 0.6382], ["O", 0.3346, 0.0621, 0.2328], ["O", 0.4179, 0.2954, 0.904], ["Ge", 0.9813, 0.1336, 0.4703], ["Ge", 0.7913, 0.4545, 0.6174], ["Er", 0.2419, 0.1001, 0.6252], ["Ge", 0.5326, 0.5232, 0.6537], ["O", 0.9111, 0.2292, 0.3759], ["O", 0.8806, 0.5668, 0.6195], ["O", 0.666, 0.8754, 0.1709], ["Ge", 0.22, 0.1342, 0.3443], ["O", 0.6114, 0.1934, 0.508], ["O", 0.3128, 0.2401, 0.3661], ["O", 0.2575, 0.7926, 0.0842], ["Ge", 0.8177, 0.1012, 0.0125], ["Er", 0.6864, 0.3498, 0.8552], ["O", 0.5946, 0.3275, 0.0303], ["O", 0.4569, 0.8566, 0.5652], ["Er", 0.8426, 0.7936, 0.0317], ["O", 0.5222, 0.6645, 0.6398], ["Ge", 0.5088, 0.203, 0.613], ["O", 0.1286, 0.1616, 0.4757], ["Ge", 0.9054, 0.3716, 0.4087], ["O", 0.3966, 0.9506, 0.9807], ["O", 0.4565, 0.4914, 0.1436], ["Ge", 0.6031, 0.2053, 0.1177], ["O", 0.9387, 0.4145, 0.2651], ["O", 0.7788, 0.4953, 0.917], ["O", 0.291, 0.0287, 0.4449], ["O", 0.5303, 0.007, 0.3854], ["O", 0.2436, 0.7919, 0.5402], ["O", 0.8845, 0.6166, 0.3356], ["Ge", 0.3951, 0.9779, 0.3467], ["O", 0.0602, 0.5037, 0.7584], ["O", 0.7948, 0.1909, 0.8866], ["O", 0.0114, 0.7747, 0.4594], ["O", 0.1812, 0.8625, 0.8624], ["O", 0.1179, 0.1427, 0.2338], ["Ge", 0.3604, 0.7604, 0.1915], ["Ge", 0.2042, 0.8323, 0.6919], ["Ge", 0.0867, 0.9031, 0.4562], ["O", 0.3611, 0.6272, 0.4802], ["Ge", 0.3296, 0.3399, 0.2541], ["O", 0.5764, 0.2217, 0.2707], ["O", 0.7686, 0.9688, 0.9824], ["O", 0.1304, 0.1748, 0.758], ["O", 0.922, 0.715, 0.877], ["Ge", 0.3903, 0.729, 0.5895], ["O", 0.7461, 0.1704, 0.1255], ["Ge", 0.6711, 0.5862, 0.9673], ["Ge", 0.2616, 0.9051, 0.9828], ["Ge", 0.6176, 0.1198, 0.374], ["O", 0.019, 0.8518, 0.0171], ["O", 0.3572, 0.4451, 0.3521], ["O", 0.1193, 0.9502, 0.6027], ["O", 0.4032, 0.2911, 0.1302], ["Ge", 0.0236, 0.5176, 0.6085], ["Er", 0.0601, 0.2877, 0.1135], ["O", 0.3195, 0.719, 0.7299], ["Ge", 0.4507, 0.4139, 0.0075], ["Ge", 0.4587, 0.9348, 0.6953], ["O", 0.5269, 0.4521, 0.5189], ["Er", 0.1843, 0.674, 0.3986], ["O", 0.5481, 0.6055, 0.3319], ["O", 0.7668, 0.8173, 0.4125], ["O", 0.8288, 0.3483, 0.7197], ["Ge", 0.3874, 0.3406, 0.7588], ["O", 0.552, 0.2901, 0.7263], ["O", 0.0353, 0.4698, 0.0809], ["O", 0.321, 0.4949, 0.9636], ["Ge", 0.4526, 0.5305, 0.4108], ["Er", 0.9551, 0.536, 0.9192], ["O", 0.6739, 0.5689, 0.1239], ["O", 0.1366, 0.572, 0.5434], ["Er", 0.5832, 0.91, 0.9929], ["O", 0.3027, 0.6427, 0.2477], ["O", 0.3972, 0.8381, 0.3141], ["O", 0.9859, 0.0044, 0.3981], ["O", 0.7434, 0.0461, 0.3474], ["Ge", 0.7458, 0.9099, 0.2897], ["Er", 0.057, 0.9732, 0.1603], ["Ge", 0.8939, 0.7556, 0.3656], ["Er", 0.9345, 0.2094, 0.768], ["Er", 0.3496, 0.1271, 0.0517], ["Ge", 0.9606, 0.5545, 0.2077], ["O", 0.238, 0.3728, 0.7765], ["O", 0.0177, 0.3224, 0.9021], ["O", 0.89, 0.6277, 0.0926], ["O", 0.5564, 0.5029, 0.9139], ["Er", 0.204, 0.5518, 0.1082], ["O", 0.6689, 0.4875, 0.7008], ["O", 0.4088, 0.4825, 0.7245], ["Ge", 0.5442, 0.5986, 0.1784], ["O", 0.5547, 0.917, 0.8044], ["O", 0.9997, 0.3901, 0.5289], ["O", 0.5353, 0.0931, 0.0552], ["O", 0.4858, 0.7272, 0.1172], ["O", 0.2047, 0.2395, 0.9972], ["Er", 0.2318, 0.5663, 0.7955], ["O", 0.2005, 0.3818, 0.1934], ["O", 0.3087, 0.9472, 0.7185], ["O", 0.1938, 0.0177, 0.0469], ["O", 0.7748, 0.4106, 0.4703], ["Ge", 0.1545, 0.2824, 0.859], ["O", 0.9564, 0.1087, 0.063], ["O", 0.6794, 0.7306, 0.9521], ["Ge", 0.0592, 0.7657, 0.89], ["O", 0.3655, 0.2596, 0.6272], ["O", 0.0878, 0.6133, 0.2488], ["O", 0.094, 0.7421, 0.7316], ["O", 0.151, 0.8748, 0.3204], ["O", 0.9262, 0.1301, 0.6073], ["O", 0.1312, 0.6366, 0.9432]]}, "run_times": ["r²SCAN and HSE06 on the channel's crystal in our DFT code (4 atoms): 11 s on 16 vCPUs (Intel Xeon).", "melt, quench and vibrations of the glass with PET-MAD, 6 runs (114 atoms): 1,905 to 2,795 s each on 4 vCPUs (AMD EPYC).", "r²SCAN relaxation of the glass in our DFT code, 6 runs (114 atoms): 158 to 923 s each on 16 vCPUs (AMD EPYC, Intel Xeon).", "levels of the glass in our DFT code, once with HSE06 and twice with dielectric-dependent PBE0, 6 runs (114 atoms): 340 to 651 s each on 16 vCPUs (AMD EPYC, Intel Xeon).", "melt and quench of the insulator on the channel with PET-MAD, 10 runs (291 atoms): 856 to 1,694 s each on 16 vCPUs (AMD EPYC, Intel Xeon).", "r²SCAN relaxation of the stack in our DFT code, 10 runs (381 atoms): 420 to 1,597 s each on 16 vCPUs (AMD EPYC, Intel Xeon)."]}